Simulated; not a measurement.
{"formula": "MnPtGeO6", "space_group": "P-31c", "property": "lattice thermal conductivity", "of": {"temperature_K": 300}, "method": {"name": "the phonons' Boltzmann equation with three-phonon, four-phonon and isotope scattering but none by electrons or spins, and wave-like tunnelling between branches, on forces from r²SCAN+U", "program": "The DFT code, phono3py 4.13 and FourPhonon 1.3, with our own scripts for the force constants", "known_error": "In our test of r²SCAN near 300 K on 44 crystals that are bonded in three dimensions, it lay typically 13% above single crystals' measured values and 50% above polycrystals', and one in ten was off by a factor of 2. None of those was a metal or a magnet, or held hydrogen."}, "notes": ["The conductivity is a mean over directions, for the perfect lattice as it is at 0 K, whether or not that survives to this temperature.", "The force constants were fitted to the forces in 74 randomly displaced supercells, without the long-range forces of Born charges, which need a gap.", "The forces are those of the ferromagnetic state that was calculated, at 0 K. Heat that the spins carry is left out, and so is their scattering of phonons. That scattering would lower the lattice's part, above all where the spins are disordered.", "The strongest bonds set the cubic forces' share, which says little of a loosely held atom.", "The carriers' medians are weighted by the heat that each mode carries, and that of the free path needn't be the product of the other two. These medians follow whichever modes still carry the heat, so more scattering can raise them.", "Branches are counted from the lowest at each wavevector.", "The phonons' mesh has 405 wavevectors, and a listed mode's share of the heat is that of all its equivalent wavevectors together. The modes nearest Γ also stand for the longer waves that the mesh misses, so their shares, and those of the lowest frequencies, depend on the mesh.", "Tunnelling between branches is in the conductivity, and is left out of the shares of the heat and of the medians.", "The crystal is taken as perfectly ordered, and any mixing of its elements on one kind of site, as in a solid solution, would usually lower the conductivity, and greatly if their masses differ widely.", "The heat capacity and the diffusivity too are the vibrations' alone.", "The supercells' electrons are smeared by 0.2 eV, which weakens any anomaly that comes from the Fermi surface.", "Wavevectors q are in the reciprocal axes of the conventional cell.", "The values leave out spin–orbit coupling.", "The remaining notes are on the crystal's structure and ground state.", "In our tests on oxides, the gap in r²SCAN with a U missed measured ones by 0.5 eV on average, and was about as often too wide as too narrow.", "r²SCAN+U can choose the wrong magnetic order, or give one to a crystal that really has none."], "caution": "Some of these results are doubtful; see the notes after them.", "structure": {"cell": {"a": 4.908, "c": 8.363}, "sites": [["Mn", "2b", 0, 0, 0], ["Pt", "2c", "1/3", "2/3", 0.25], ["Ge", "2d", "2/3", "1/3", 0.25], ["O", "12i", 0.0167, 0.3438, 0.6247]], "relaxed_in": "r²SCAN+U (U = 1.7 eV on Mn)", "starting_structure": "a calculated one from the Alexandria database"}, "values": {"conductivity_W_per_m_K": 15, "conductivity_by_axis_W_per_m_K": {"a": 16, "b": 16, "c": 12}, "isotopically_pure_conductivity_W_per_m_K": 15, "conductivity_in_100_nm_grains_W_per_m_K": 9.2, "conductivity_by_axis_within_one_100_nm_grain_W_per_m_K": {"a": 9.8, "b": 9.8, "c": 7.9}, "frequency_below_which_heat_is_carried_in_100_nm_grains_cm-1": {"50%": 107, "90%": 287}, "percent_of_heat_by_the_lowest_three_branches_in_100_nm_grains": 62, "lattice_thermal_diffusivity_mm2_per_s": 4.8, "isochoric_heat_capacity_MJ_per_m3_K": 3.05, "heat_carriers": {"median_free_path_nm": 52, "median_speed_km_per_s": 3.5, "median_lifetime_ps": 14, "percent_of_heat_capacity_that_carries_half_the_heat": 1.5}, "frequency_below_which_heat_is_carried_cm-1": {"50%": 91, "90%": 233}, "percent_of_heat_by_frequency_cm-1": {"0 to 50": 19, "50 to 100": 41, "100 to 150": 24, "150 to 200": 3, "200 to 250": 4, "250 to 300": 3, "300 to 350": 2, "over 350": 3}, "percent_of_heat_by_branch": {"1": 30, "2": 24, "3": 18, "4": 5, "5": 5, "6": 4, "7 to 54": 13}, "modes_that_carry_the_most_heat": [{"branch": 1, "at": "q = (1/9, 0, 1/5)", "equivalent_wavevectors": 12, "frequency_cm-1": 40, "speed_km_per_s": 3.5, "lifetime_ps": 89, "percent_of_heat": 8.2}, {"branch": 3, "at": "q = (1/9, 0, 0)", "equivalent_wavevectors": 6, "frequency_cm-1": 58, "speed_km_per_s": 6.6, "lifetime_ps": 24, "percent_of_heat": 4.5}, {"branch": 2, "at": "q = (1/9, 0, 0)", "equivalent_wavevectors": 6, "frequency_cm-1": 39, "speed_km_per_s": 4.4, "lifetime_ps": 42, "percent_of_heat": 3.7}, {"branch": 3, "at": "q = (1/9, 0, 1/5)", "equivalent_wavevectors": 12, "frequency_cm-1": 77, "speed_km_per_s": 6.2, "lifetime_ps": 11, "percent_of_heat": 3.2}, {"branch": 2, "at": "q = (1/9, 0, 1/5)", "equivalent_wavevectors": 12, "frequency_cm-1": 48, "speed_km_per_s": 4.2, "lifetime_ps": 21, "percent_of_heat": 2.9}, {"branch": 1, "at": "q = (1/9, 0, 0)", "equivalent_wavevectors": 6, "frequency_cm-1": 32, "speed_km_per_s": 3.7, "lifetime_ps": 28, "percent_of_heat": 1.8}, {"branch": 2, "at": "q = (2/9, 0, 1/5)", "equivalent_wavevectors": 12, "frequency_cm-1": 77, "speed_km_per_s": 3.8, "lifetime_ps": 20, "percent_of_heat": 1.8}, {"branch": 1, "at": "q = (2/9, 0, 2/5)", "equivalent_wavevectors": 12, "frequency_cm-1": 79, "speed_km_per_s": 3.2, "lifetime_ps": 29, "percent_of_heat": 1.7}], "heat_capacity_weighted_anharmonic_linewidth_percent_of_frequency": 1.0, "cubic_forces_at_classical_thermal_displacements_percent_of_harmonic": 12, "four_phonon_percent_of_heat_carrying_phonons_scattering": 2, "tunnelling_percent_of_conductivity": 3}, "ground_state": {"method": "r²SCAN+U", "program": "dft", "energy_above_hull_meV_per_atom": 117, "magnetic_order": "ferromagnetic", "kind_of_order_is_decided_in_this_method": false}, "notes_on_the_results": {"notes": ["In r²SCAN+U the crystal has no gap, or one of under 0.1 eV. Heat that electrons carry, which is most of a good metal's, is left out, and so is their scattering of phonons. In our test, InAs, InSb and black phosphorus, whose calculated gaps are under 0.1 eV, came within 13% of their measured conductivities. Cu, TiC and θ-TaN came within 15% of the lattice's part in published calculations that have that scattering, but W was 4 times as high. Al was about 2 to 3.5 times as high as published even without it. TiN, HfN, TaC and NbC, which were checked for their high values, were 4 to 9 times as high as published lattice parts.", "The conductivity would be 2% higher without four-phonon scattering, and unchanged in the relaxation-time approximation.", "Our own correction for the longest sound waves, which phono3py's mesh samples poorly, gives 12% of the conductivity.", "The grains' walls are taken to scatter every phonon. The conductivity in grains includes 0.44 W/(m K) of tunnelling, which was calculated again with the walls' scattering added to the modes' widths. The values by axis within one grain include tunnelling.", "By the fitted force constants, the lowest optical mode at Γ is 123 cm⁻¹, moving the atoms mostly perpendicular to c, with 64% of its kinetic energy on Pt, 19% on Ge and 17% on O; and the lowest mode of the waves that double the cell, at A, is 80 cm⁻¹, moving the atoms mostly perpendicular to c, with 52% of its kinetic energy on Pt, 21% on O and 18% on Ge. A mode can be low because its atoms are heavy, so these shares needn't show which atom is held most loosely.", "A separate calculation of its harmonic spectrum, by frozen waves, found no imaginary mode at its own wavevectors.", "The remaining notes are on the crystal's structure and ground state.", "The magnetic order is undecided, since the lowest states are too close to rank with confidence.", "The gap depends on the order: in r²SCAN+U and on the same k-points, another state, with opposed spins and no net moment, has a gap of 0.38 eV."]}, "run_times": {"this_property": ["Drawing of randomly displaced supercells: 3 s on 4 vCPUs (AMD EPYC).", "r²SCAN+U single point, 82 runs (spin-polarised): from 37 s (54 atoms, 3×3×3 k-mesh) to 3.5 min (90 atoms, 48 k-points) on 16 vCPUs, summing to 2.1 h.", "phono3py and FourPhonon, phonon Boltzmann transport with three-phonon scattering and randomly sampled four-phonon processes, after a fit of force constants to given forces (18 atoms, 405 three-phonon q-points): 8.9 min on 16 vCPUs (AMD EPYC).", "Together these used 36 vCPU-hours."]}}